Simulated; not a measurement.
{"formula": "CeCrS3", "space_group": "Pnma", "property": "band gap and magnetic moments under pressure", "method": {"name": "r²SCAN, from cells of slightly less and more volume with the shape and atoms relaxed, at 0 K", "program": "dft", "known_error": "In our tests of r²SCAN on nine mostly stiff crystals without moments, the gap's dE/d ln V was on average 1.0 eV from the measured one and its dE/dP 7 meV per GPa, though a soft crystal's error per GPa can be many times that, and those tests say nothing of a magnet's slopes."}, "notes": ["The remaining notes are on the crystal's structure and ground state.", "The measured crystal that matches it was made under high pressure, and may be only metastable at normal pressure.", "r²SCAN leaves the 4f electron of trivalent Ce at the Fermi level, which can make an insulator a metal. A partly filled 4f shell has several states in r²SCAN, and a calculation can end in one that is up to 0.1 eV per atom above the lowest.", "Beside the open 4f shell of trivalent Ce, Eu or Yb, the gap in r²SCAN usually opens at the 4f levels, and was 4 to 8 times too narrow in our tests on five oxides.", "r²SCAN can choose the wrong magnetic order, or give one to a crystal that really has none."], "caution": "Some of these results are doubtful; see the notes after them.", "values": {"gap_slope_with_pressure_meV_per_GPa": null, "gap_slope_with_log_volume_eV": null, "least_direct_gap_slope_with_log_volume_eV": null, "log_moment_slope_with_log_volume": null, "hydrostatic_bulk_modulus_GPa": null}, "structure": {"cell": {"a": 7.794, "b": 3.782, "c": 13.158}, "sites": [["Ce", "4c", 0.0878, 0.25, 0.1709], ["Cr", "4c", 0.3447, 0.25, 0.9478], ["S", "4c", 0.1966, 0.25, 0.789], ["S", "4c", 0.3355, 0.25, 0.505], ["S", "4c", 0.4834, 0.25, 0.1087]], "relaxed_in": "r²SCAN", "starting_structure": "a calculated one from the Materials Project"}, "ground_state": {"method": "r²SCAN", "program": "dft", "energy_above_hull_meV_per_atom": 0, "band_gap_eV": 0.26, "magnetic_order": "ferrimagnetic"}, "notes_on_the_results": {"notes": ["Under pressure the cell's shape doesn't follow smoothly, so the numbers that follow may be far off, and don't count as results. With 1% less and more volume (steps of 0.01 in ln V), and the shape and atoms relaxed, in the same magnetic order, the pressure changes by +1.00 and −0.94 GPa, which is a bulk modulus of 97.0 GPa. Each 1% of volume changes a by 0.20%, b by 0.31% and c by 0.50%. The r²SCAN gap changes by −15 meV when squeezed and by +17 meV when stretched, so dE/d ln V is 1.62 eV and dE/dP is −16.7 meV per GPa. The least direct gap changes by −11 meV when squeezed and by +17 meV when stretched. Those make no single slope. The squeezed side alone gives a dE/d ln V of 1.12 eV and the stretched side 1.74, and neither counts as a result. The integral of the spin density's size, which is 0.89 μB per atom, changes by −0.33% when squeezed and by +0.47% when stretched, but some spins turn over, so no slope is given.", "Its elastic constants didn't settle whether the structure is mechanically stable, and these results are for it with its symmetry kept."]}, "run_times": {"this_property": ["r²SCAN relaxation in a fixed cell, with its SCF unconverged, 11 runs (40 atoms, 60 k-points, spin-polarised): 22 to 28 min each on 16 vCPUs (AMD EPYC), summing to 4.5 h.", "r²SCAN relaxation in a fixed cell, 11 runs (40 atoms, 60 k-points, spin-polarised): from 86 min (6 steps) to 3.9 h (8 steps) on 32 vCPUs, summing to 22 h.", "r²SCAN single point, 3 runs (20 atoms, spin-polarised): from 92 s (112 k-points) to 2.4 min (108 k-points) on 16 vCPUs, summing to 6.0 min.", "r²SCAN single point with band energies, 3 runs (20 atoms, spin-polarised): from 2.3 min (112 k-points, bands at 167 k-points) to 4.2 min (108 k-points, bands at 166 k-points) on 16 vCPUs, summing to 9.0 min.", "Together these used 794 vCPU-hours."]}}